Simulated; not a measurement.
{"formula": "Nb2V4W5", "space_group": "P-1", "property": "plasma frequency and Fermi velocity", "method": {"name": "r²SCAN", "program": "The DFT code and BoltzTraP2 26.3.1", "known_error": "In our tests on 28 metals, its plasma frequencies missed the measured ones by 13% in the median and were mostly too high, most of all in the magnets Fe and FeSn, at 1.7 and 2.6 times the measured."}, "notes": ["BoltzTraP2 interpolated the bands from 14564 irreducible k-points. The sums over the Fermi surface are at 300 K, without spin–orbit coupling. The plasma frequency is Drude's, unscreened. All electrons are taken to have one mean free path λ, which isn't calculated. Correlations that make electrons heavier are left out."], "structure": {"cell": {"a": 2.743, "b": 6.688, "c": 9.317, "alpha": 91.95, "beta": 95.37, "gamma": 97.67}, "sites": [["Nb", "2i", 0.0877, 0.8062, 0.455], ["V", "2i", 0.187, 0.6348, 0.9115], ["V", "2i", 0.2732, 0.4523, 0.3532], ["W", "1a", 0, 0, 0], ["W", "2i", 0.3715, 0.2824, 0.824], ["W", "2i", 0.4528, 0.0963, 0.2664]], "relaxed_in": "r²SCAN", "starting_structure": "a calculated one from the Alexandria database"}, "values": {"plasma_frequency_eV": 5.36, "rms_fermi_velocity_1e5_m_per_s": 4.39, "resistivity_times_mean_free_path_1e-16_ohm_m2": 8.55, "lowest_plasma_frequency_eV": 4.89, "highest_plasma_frequency_eV": 5.79, "resistivity_times_mean_free_path_along_best_axis_1e-16_ohm_m2": 7.06, "resistivity_times_mean_free_path_along_worst_axis_1e-16_ohm_m2": 10.2}, "ground_state": {"method": "r²SCAN", "program": "dft", "energy_above_hull_meV_per_atom": 57, "magnetic_order": "none"}, "notes_on_the_results": {"notes": ["The plasma frequency is 5.79 eV at 12° from a, 5.36 at 13° from the normal to the ac plane and 4.89 at 2° from the normal to the ab plane, with a root mean square of 5.36. On their own k-mesh, these sums have 0.87 states per eV and atom at the Fermi level.", "The resistivity times λ is 7.06 × 10⁻¹⁶ Ω m² at 7° from a, 9.00 at 7° from the normal to the ac plane and 10.2 at 3° from c, with a harmonic mean of 8.55."]}, "run_times": {"this_property": ["r²SCAN single point with band energies, 24 runs (11 atoms, 280 k-points): from 13 s (bands at 320 k-points) to 44 s (bands at 1,234 k-points) on 16 vCPUs (AMD EPYC), summing to 12 min.", "BoltzTraP2, band interpolation and Boltzmann transport, 3 runs (11 atoms, 10 bands): from 5 s (254 irreducible k-points) to 21 s (1,783 irreducible k-points) on 4 vCPUs (AMD EPYC), summing to 35 s.", "BoltzTraP2, band interpolation and Boltzmann transport, 2 runs (11 atoms, 10 bands): 55 s (4,936 irreducible k-points) and 12 min (14,564 irreducible k-points) on 32 vCPUs (Intel Xeon).", "Together these used 10 vCPU-hours."]}}